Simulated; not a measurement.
{"material": "amorphous SiO₂/largely crystalline HfO₂ with an oxide layer of 75% Ac and 25% Y", "family": "dipole layers between amorphous silica and largely crystalline hafnia", "design": {"dopant": "Y", "codopant": "Ac", "share": 75}, "added_cations_1e14_per_cm2": {"Ac": 5.44, "Y": 1.81}, "method": "Learned potentials made this structure. NEP89 quenched the two films, and PET-MAD relaxed them, and then, with every mass set to 25 u, melted the middle of the stack at 5000 K, held it at 3200 K for 4.5 ps, cooled it to 1400 K in 9 ps and then to 100 K, and relaxed it. r²SCAN at 500 eV (PAW, Γ point, dipole correction) then relaxed it for up to 12 steps, towards 0.12 eV/Å. Atoms tagged 0 stayed where the potentials put them, and those tagged 2 moved as one body. The undoped stacks' and crystalline oxides' values were calculated beforehand in the DFT code, with the same PAW files. A threshold shift is the vacuum step of a blank, which is the same stack with a layer of HfO₂, less this stack's.", "check_against_measurements": "This method missed its check: for six elements, differences between mean shifts were 0.32 V off, where 0.25 was allowed and predicting no change gives 0.44. That supports a large change's direction, and not its size. The other quantities are unchecked. No measured shift was compared for Ac. Measured with Y alone, in other stacks: −0.14 V for 0.1 nm of its oxide, and −0.22 V for 0.7 nm (Zheng et al., IEEE Transactions on Electron Devices, 2022).", "limits": "There is no silicon channel, gate metal or fixed charge, and the layer was put at the interface by hand. The potentials have no explicit long-range electrostatics. PET-MAD's energies favour large dipoles more than r²SCAN's do, so it probably exaggerates differences between layers. The slab's free faces can set its gap. The melt's height is fixed by an assumed volume for each oxide, which the added thickness mostly repeats.", "note": "This is one small glass. Its step scatters from glass to glass by 0.6 to 1.2 V, depending on the layer, so only the mean of many is a prediction. A state's shares are as the DFT code divides it among the atoms, and another division would give other shares.", "zero_of_the_shifts": "The blank only adds HfO₂ to HfO₂, which should shift nothing, yet its vacuum step lies 0.26 ± 0.05 V from that of the stack with no layer, for an unknown cause. So the zero of these shifts is unsure by about that much, and those from the blank were mostly more negative than the measured ones.", "threshold_shift_of_all_cells_V": {"mean": -0.555, "standard_error": 0.07, "cells": 128, "mean_from_the_stack_with_no_layer": -0.291}, "r2SCAN": {"vacuum_step_hafnia_less_silica_eV": -0.556, "slab_gap_eV": 3.614, "highest_filled_state_shares": {"O": 0.94, "Si": 0.02, "Hf": 0.01, "Ac": 0.02, "Y": 0.01}, "lowest_empty_state_shares": {"O": 0.5, "Si": 0.03, "Hf": 0.17, "Ac": 0.28, "Y": 0.03}, "threshold_shift_V": -1.037, "largest_force_left_eV_per_angstrom": 0.1, "dopants": {"Ac": {"effective_coordination_number": 4.79, "oxygen_bond_angstrom": 2.462, "share_of_its_oxygens_on_Si": 0.65, "share_of_its_oxygens_on_Hf": 0.25}, "Y": {"effective_coordination_number": 4.58, "oxygen_bond_angstrom": 2.202, "share_of_its_oxygens_on_Si": 0.56, "share_of_its_oxygens_on_Hf": 0.44}}, "Si_O_Si_bridges": 40, "oxygens_on_one_Si": 16, "O_O_bonds": 0}, "structure_from_the_learned_potentials": {"cell_angstrom": [10.5, 10.5, 30.0], "elements": "O O O Si O Si O Si O O O Si Si O Si O Si O O Si O O O Si Si O O O Si Si O Si O Si O Si O Si O Si O O Si O Si O O O O Si O O O O O O O O O O Si O Si O Si O O O O O Si O O O O O Hf O Hf Hf Hf Hf O O O O Hf O O Hf O O Hf O O Hf O O Hf O O O Hf O O O O Hf O Hf Hf O O O Hf O Hf O Hf O Hf O O Hf O O O O O O O O O O Hf Hf O Hf O Hf O O Hf O Ac O O O Y Y O O O O O Ac Ac Ac Ac O O O Ac O", "tags": "00010110010111000001011011011100011010101001101101001010110000110101000111112111221121212222221222112111212122122211121211122221211211212212211211111111111111111111", "positions_angstrom": [[5.747, 2.725, 7.78], [1.735, 3.892, 5.811], [0.318, 4.396, 7.958], [6.246, 3.049, 9.309], [6.294, 5.914, 7.64], [3.799, 4.706, 10.656], [10.483, 4.213, 10.572], [0.259, 4.372, 6.33], [9.318, 0.576, 5.549], [5.306, 6.683, 16.417], [5.131, 6.697, 5.544], [9.95, 10.196, 11.175], [0.914, 4.886, 9.418], [9.208, 5.027, 12.716], [8.843, 1.992, 6.21], [10.344, 5.91, 5.927], [7.461, 5.685, 8.742], [9.013, 8.357, 6.189], [1.593, 8.544, 7.913], [7.691, 1.447, 11.576], [6.5, 4.325, 5.589], [5.323, 8.62, 10.128], [0.226, 10.213, 12.553], [5.953, 2.95, 6.191], [1.245, 8.113, 9.454], [4.34, 1.888, 14.2], [3.918, 0.04, 8.776], [3.357, 4.733, 12.19], [4.542, 5.331, 16.792], [4.045, 8.914, 9.16], [9.634, 3.344, 5.72], [9.035, 6.769, 6.391], [1.346, 0.962, 8.582], [9.981, 3.747, 12.097], [9.238, 8.789, 17.091], [6.416, 5.857, 6.01], [10.499, 8.846, 10.332], [2.049, 9.017, 6.431], [6.938, 1.84, 10.173], [10.226, 0.905, 8.613], [7.142, 6.588, 10.066], [4.352, 7.884, 7.883], [3.193, 3.701, 6.539], [0.83, 6.543, 9.555], [5.683, 7.151, 10.735], [0.735, 9.336, 5.573], [2.712, 8.493, 10.065], [5.528, 4.004, 17.115], [9.304, 1.963, 7.779], [5.454, 0.775, 13.744], [8.743, 6.346, 7.964], [9.842, 10.011, 7.886], [3.616, 4.834, 15.549], [4.4, 3.028, 5.626], [8.325, 10.358, 11.517], [3.531, 5.275, 7.02], [4.98, 3.637, 10.159], [2.478, 4.514, 9.682], [7.236, 1.981, 5.875], [2.794, 10.474, 6.538], [9.833, 9.723, 6.286], [7.792, 6.409, 5.436], [2.188, 8.786, 15.452], [8.882, 2.496, 11.977], [3.943, 6.858, 6.646], [10.041, 0.976, 10.192], [7.516, 4.09, 9.059], [0.75, 3.342, 13.044], [2.828, 7.73, 5.833], [3.059, 2.506, 7.661], [2.815, 0.906, 7.891], [6.628, 1.423, 12.782], [5.705, 0.176, 20.73], [2.148, 8.395, 17.056], [0.646, 5.469, 15.452], [4.078, 2.808, 19.019], [0.483, 5.584, 24.134], [7.636, 5.212, 18.901], [9.226, 4.028, 19.433], [0.493, 1.267, 20.382], [2.234, 8.248, 23.029], [7.482, 5.585, 24.134], [8.015, 8.178, 14.113], [2.305, 0.177, 20.542], [7.484, 6.837, 22.55], [9.221, 2.702, 20.949], [9.232, 8.248, 23.032], [0.491, 10.402, 18.81], [7.481, 4.113, 22.746], [5.73, 2.997, 23.036], [0.482, 9.363, 22.746], [9.231, 4.437, 24.561], [7.484, 0.332, 24.14], [7.48, 1.586, 22.558], [7.372, 7.987, 18.991], [0.482, 0.331, 24.14], [5.737, 9.685, 24.561], [2.232, 4.434, 24.563], [2.228, 3.873, 19.007], [2.197, 2.71, 20.765], [7.485, 9.366, 22.743], [5.732, 7.956, 20.931], [7.477, 6.627, 20.435], [5.625, 5.477, 20.42], [5.727, 1.629, 24.512], [4.509, 6.149, 10.308], [2.231, 6.877, 24.501], [2.214, 9.193, 19.075], [5.732, 6.88, 24.504], [3.981, 5.584, 24.132], [5.951, 3.952, 19.125], [3.979, 4.111, 22.744], [9.23, 9.683, 24.564], [9.234, 1.627, 24.512], [9.145, 9.246, 19.089], [7.396, 10.47, 18.809], [5.743, 9.248, 19.316], [2.23, 1.624, 24.514], [0.492, 6.568, 20.466], [5.73, 4.439, 24.558], [3.998, 1.342, 20.438], [2.229, 5.428, 20.424], [0.472, 7.885, 18.965], [2.23, 2.994, 23.039], [0.482, 6.836, 22.548], [3.983, 6.837, 22.548], [2.235, 9.682, 24.559], [9.21, 7.969, 20.823], [9.235, 6.878, 24.506], [2.228, 3.019, 17.102], [2.202, 7.973, 20.836], [0.482, 1.584, 22.557], [3.73, 5.363, 18.308], [2.985, 7.664, 14.544], [9.23, 2.996, 23.037], [3.932, 6.619, 20.376], [3.979, 1.585, 22.556], [5.735, 8.248, 23.029], [9.225, 0.211, 20.605], [3.984, 0.332, 24.139], [3.987, 9.364, 22.745], [9.295, 5.444, 20.82], [7.494, 1.311, 20.431], [0.482, 4.111, 22.746], [9.118, 10.03, 15.099], [2.797, 10.279, 15.33], [4.676, 10.042, 13.076], [0.288, 5.22, 18.565], [2.372, 5.524, 14.036], [0.251, 7.166, 16.867], [6.143, 7.2, 12.27], [4.038, 8.071, 19.024], [4.106, 0.081, 18.637], [0.291, 1.338, 15.076], [5.824, 2.717, 20.85], [5.508, 8.199, 14.522], [0.139, 3.313, 16.208], [8.642, 7.165, 12.228], [4.241, 1.747, 16.626], [7.61, 2.712, 18.908], [0.607, 8.595, 15.044], [0.312, 2.722, 18.902], [1.994, 1.129, 13.424], [6.212, 0.194, 15.11]]}, "structure_after_r2SCAN": {"cell_angstrom": [10.5, 10.5, 30.0], "elements": "O O O Si O Si O Si O O O Si Si O Si O Si O O Si O O O Si Si O O O Si Si O Si O Si O Si O Si O Si O O Si O Si O O O O Si O O O O O O O O O O Si O Si O Si O O O O O Si O O O O O Hf O Hf Hf Hf Hf O O O O Hf O O Hf O O Hf O O Hf O O Hf O O O Hf O O O O Hf O Hf Hf O O O Hf O Hf O Hf O Hf O O Hf O O O O O O O O O O Hf Hf O Hf O Hf O O Hf O Ac O O O Y Y O O O O O Ac Ac Ac Ac O O O Ac O", "tags": "00010110010111000001011011011100011010101001101101001010110000110101000111112111221121212222221222112111212122122211121211122221211211212212211211111111111111111111", "positions_angstrom": [[5.747, 2.725, 7.78], [1.735, 3.892, 5.811], [0.318, 4.396, 7.958], [6.266, 3.034, 9.295], [6.294, 5.914, 7.64], [3.822, 4.679, 10.56], [10.53, 4.17, 10.547], [0.259, 4.372, 6.33], [9.318, 0.576, 5.549], [5.358, 6.525, 16.277], [5.131, 6.697, 5.544], [9.882, 10.107, 11.108], [0.946, 4.856, 9.407], [9.228, 4.918, 12.699], [8.843, 1.992, 6.21], [10.344, 5.91, 5.927], [7.461, 5.685, 8.742], [9.013, 8.357, 6.189], [1.593, 8.544, 7.913], [7.694, 1.395, 11.485], [6.5, 4.325, 5.589], [5.332, 8.605, 10.108], [0.085, 10.029, 12.512], [5.953, 2.95, 6.191], [1.253, 8.085, 9.443], [4.292, 1.83, 13.931], [3.918, 0.04, 8.776], [3.363, 4.642, 12.067], [4.621, 5.153, 16.603], [4.051, 8.912, 9.166], [9.634, 3.344, 5.72], [9.035, 6.769, 6.391], [1.346, 0.962, 8.582], [10.001, 3.666, 12.056], [9.26, 8.592, 16.894], [6.416, 5.857, 6.01], [10.47, 8.789, 10.243], [2.049, 9.017, 6.431], [6.947, 1.791, 10.081], [10.226, 0.905, 8.613], [7.14, 6.602, 10.034], [4.352, 7.884, 7.883], [3.193, 3.701, 6.539], [0.884, 6.51, 9.543], [5.674, 7.126, 10.709], [0.735, 9.336, 5.573], [2.705, 8.512, 10.069], [5.605, 3.817, 16.883], [9.304, 1.963, 7.779], [5.425, 0.713, 13.539], [8.743, 6.346, 7.964], [9.842, 10.011, 7.886], [3.672, 4.673, 15.39], [4.4, 3.028, 5.626], [8.258, 10.3, 11.352], [3.531, 5.275, 7.02], [4.996, 3.6, 10.122], [2.512, 4.473, 9.577], [7.236, 1.981, 5.875], [2.794, 10.474, 6.538], [9.833, 9.723, 6.286], [7.792, 6.409, 5.436], [2.206, 8.615, 15.234], [8.889, 2.438, 11.866], [3.943, 6.858, 6.646], [10.083, 0.927, 10.191], [7.516, 4.09, 9.059], [0.758, 3.215, 12.978], [2.828, 7.73, 5.833], [3.059, 2.506, 7.661], [2.815, 0.906, 7.891], [6.665, 1.414, 12.705], [5.72, -0.102, 20.484], [2.171, 8.207, 16.832], [0.681, 5.38, 15.217], [4.092, 2.556, 18.762], [0.503, 5.279, 23.867], [7.651, 4.953, 18.668], [9.247, 3.76, 19.186], [0.513, 1.007, 20.118], [2.254, 7.943, 22.762], [7.502, 5.28, 23.867], [7.987, 8.14, 14.031], [2.326, -0.093, 20.309], [7.503, 6.532, 22.284], [9.232, 2.423, 20.69], [9.252, 7.943, 22.765], [0.518, 10.149, 18.58], [7.5, 3.808, 22.48], [5.749, 2.692, 22.769], [0.501, 9.058, 22.48], [9.25, 4.132, 24.294], [7.503, 0.027, 23.873], [7.5, 1.281, 22.292], [7.399, 7.724, 18.743], [0.502, 0.026, 23.874], [5.757, 9.38, 24.295], [2.252, 4.13, 24.297], [2.232, 3.62, 18.749], [2.218, 2.427, 20.513], [7.505, 9.061, 22.476], [5.756, 7.679, 20.667], [7.497, 6.355, 20.172], [5.655, 5.203, 20.208], [5.747, 1.324, 24.246], [4.515, 6.128, 10.212], [2.25, 6.572, 24.235], [2.242, 8.94, 18.844], [5.752, 6.575, 24.237], [4.001, 5.279, 23.865], [5.959, 3.704, 18.892], [3.998, 3.806, 22.477], [9.25, 9.378, 24.298], [9.254, 1.322, 24.246], [9.169, 8.984, 18.871], [7.415, 10.213, 18.568], [5.759, 8.984, 19.07], [2.249, 1.32, 24.248], [0.514, 6.284, 20.189], [5.749, 4.134, 24.291], [4.013, 1.072, 20.165], [2.248, 5.158, 20.18], [0.491, 7.637, 18.724], [2.25, 2.689, 22.772], [0.502, 6.531, 22.282], [4.002, 6.532, 22.282], [2.254, 9.377, 24.293], [9.232, 7.685, 20.576], [9.254, 6.573, 24.239], [2.211, 2.894, 16.864], [2.222, 7.687, 20.582], [0.502, 1.279, 22.29], [3.822, 5.131, 18.133], [3.0, 7.489, 14.336], [9.25, 2.692, 22.771], [3.954, 6.337, 20.096], [3.999, 1.28, 22.29], [5.755, 7.943, 22.763], [9.24, -0.053, 20.36], [4.004, 0.027, 23.873], [4.006, 9.059, 22.479], [9.317, 5.164, 20.577], [7.506, 1.042, 20.164], [0.502, 3.806, 22.48], [9.157, 9.973, 14.96], [2.914, 10.059, 15.099], [4.704, 10.003, 12.785], [0.309, 4.974, 18.345], [2.43, 5.376, 13.898], [0.245, 7.008, 16.607], [6.102, 7.104, 12.237], [4.055, 7.815, 18.78], [4.115, -0.175, 18.4], [0.434, 1.148, 14.897], [5.832, 2.434, 20.596], [5.488, 8.156, 14.428], [0.13, 3.194, 15.861], [8.666, 7.074, 12.206], [4.231, 1.578, 16.373], [7.615, 2.452, 18.658], [0.628, 8.459, 14.839], [0.332, 2.465, 18.666], [2.078, 0.923, 13.174], [6.095, 0.158, 14.955]]}, "run_times": ["melt and quench of 2 cells with the learned potential PET-MAD, 64 runs (164 atoms): 2,298 to 8,428 s each on 4 vCPUs (AMD EPYC, Intel Xeon).", "r²SCAN relaxation, 128 runs (164 atoms): 363 to 3,059 s each on 16 vCPUs (AMD EPYC, Intel Xeon).", "HSE06 single point, 4 runs (164 atoms): 1,008 to 1,417 s each on 16 vCPUs (AMD EPYC, Intel Xeon)."]}